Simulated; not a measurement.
{"formula": "LiPb2SbTe4", "space_group": "P2/m", "property": "electric field gradients and quadrupole couplings", "method": {"name": "r²SCAN+rVV10", "program": "dft", "known_error": "These runs use's own PAW data, which differ from the ground state's."}, "notes": ["The gradients are for atoms at rest. Vzz is the tensor's principal value of largest size. A coupling is the size of eQVzz/h, for the isotope's tabulated quadrupole moment Q (Stone, IAEA, INDC(NDS)-0833, 2021). A site's number counts its element's sites in the structure's order.", "Spin–orbit coupling is left out, which can move the gradients at and beside Pb, Sb and Te. In our tests it moved some heavy elements' by next to nothing, and Bi's in Bi₂Se₃ by over half.", "We haven't compared a gradient at Pb1 and Pb2 with measurement, so the known error doesn't cover it.", "The remaining notes are on the crystal's structure and ground state.", "Without spin–orbit coupling, the gap in r²SCAN+rVV10 of a compound of Pb, Bi or Po can be far wider than the real one, as it is in PbTe and Bi₂Te₃."], "values": {"sites": {"Li": {"Vzz_1e21_V_per_m2": 0.01, "asymmetry": 0.18, "isotope": "7Li", "quadrupole_coupling_size_MHz": 0.0093, "highest_NQR_line_MHz": 0.0047}, "Pb1": {"Vzz_1e21_V_per_m2": -7.38, "asymmetry": 0.41}, "Pb2": {"Vzz_1e21_V_per_m2": 7.92, "asymmetry": 0.14}, "Sb": {"Vzz_1e21_V_per_m2": -5.55, "asymmetry": 0.18, "Vzz_axis": "towards a neighbouring Te", "isotope": "121Sb", "quadrupole_coupling_size_MHz": 72.9, "highest_NQR_line_MHz": 21.7}, "Te1": {"Vzz_1e21_V_per_m2": -28.2, "asymmetry": 0.08}, "Te2": {"Vzz_1e21_V_per_m2": 28.7, "asymmetry": 0.2}}}, "structure": {"cell": {"a": 7.647, "b": 4.448, "c": 7.692, "beta": 109}, "sites": [["Li", "1a", 0, 0, 0], ["Pb", "1f", 0, 0.5, 0.5], ["Pb", "1g", 0.5, 0, 0.5], ["Sb", "1e", 0.5, 0.5, 0], ["Te", "2m", 0.2506, 0, 0.7707], ["Te", "2n", 0.2414, 0.5, 0.2309]], "relaxed_in": "r²SCAN+rVV10", "starting_structure": "a calculated one from the Alexandria database"}, "ground_state": {"method": "r²SCAN+rVV10", "program": "dft", "energy_above_hull_meV_per_atom": 34, "magnetic_order": "none"}, "notes_on_the_results": {"notes": ["By Löwdin's projections in the DFT code, Sb's p orbital along the axis of Vzz holds 0.92 electrons, and the two across it 0.88 each on average. These counts move charge from anions to cations, so they compare only between sites with like neighbours, and to about 0.03 electron. In our tests an imbalance of under 0.2 electron followed the gradient poorly."]}, "run_times": {"this_property": ["r²SCAN+rVV10 single point with electric field gradients (8 atoms, 1,584 k-points): 32 s on 16 vCPUs (Intel Xeon).", "r²SCAN+rVV10 single point with electric field gradients on a coarser k-mesh as a check (8 atoms, 770 k-points): 2.5 min on 4 vCPUs (Intel Xeon).", "r²SCAN+rVV10 single point (8 atoms, 144 k-points): 39 s on 4 vCPUs (Intel Xeon).", "Together these used 21 vCPU-minutes."]}}